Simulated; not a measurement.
{"formula": "Ca3Au4Zn4", "space_group": "Immm", "property": "optical response and colour of a metal", "method": {"name": "r²SCAN", "program": "dft", "known_error": "In our tests on 21 metals, its reflectance near 633 nm missed the measured one by 4 percentage points in the median, but by 19 to 28 in copper, TiN and AuAl₂, and in an earlier test by 38 in VN."}, "notes": ["The spectrum is that of independent particles, without local fields or spin–orbit coupling. The free electrons' damping isn't calculated, but taken as 0.1 eV. The transitions between bands are smeared by 0.1 eV, and their lifetimes, which would smooth peaks and dips, are left out.", "A reflectance is a flat surface's at normal incidence, and the colour is that of its mirror reflection in daylight. They and ε are means over polarisations. The film is free-standing and has that mean ε, and the sunlight is AM1.5G. The sphere is far smaller than the wavelength, and a value for a range is a mean over photon energy.", "r²SCAN puts the filled d bands of Au too high, so any transitions from them begin too low, in a true metal by some tenths of an eV.", "The lowest plasmon is taken as the first energy at which ε₁ rises through zero with an ε₂ under 2, or under 5 if that zero is sharp. The strongest peak of energy loss can lie far higher. Over 8 eV ε₁ often grazes zero, so the plasmon can be many eV wide, and another zero could have counted. Its energy hasn't been tested against measurement."], "structure": {"cell": {"a": 3.888, "b": 4.388, "c": 27.241}, "sites": [["Ca", "2a", 0, 0, 0], ["Ca", "4j", 0.5, 0, 0.3539], ["Au", "4i", 0, 0, 0.449], ["Au", "4j", 0.5, 0, 0.1907], ["Zn", "4i", 0, 0, 0.2542], ["Zn", "4j", 0.5, 0, 0.0972]], "relaxed_in": "r²SCAN", "starting_structure": "a calculated one from the Alexandria database"}, "values": {"unscreened_plasma_energy_of_free_electrons_eV": 4.93, "least_unscreened_plasma_energy_over_polarisations_eV": 4.54, "polarisation_of_plasmon_and_onset": "along b", "lowest_plasmon_eV": 8.18, "interband_onset_eV": null, "reflectance_percent": {"450 nm": 64, "550 nm": 67, "633 nm": 73, "650 nm": 73}, "permittivity_at_633_nm": {"ε1": -14, "ε2": 10}, "interband_ε2": {"0.5 eV": 128, "0.75 eV": 61, "1 eV": 27, "1.25 eV": 17, "1.5 eV": 18, "2 eV": 9.1, "3 eV": 4.8, "5 eV": 5.2}, "plasmonic_quality_−ε1/ε2_at_633_nm": 1.4, "colour_CIELAB": {"L*": 85, "a*": 4, "b*": 3, "C*": 5}, "sunlight_absorbed_by_an_opaque_piece_percent": 26, "daylight_through_a_10_nm_film_percent": 40, "width_of_hyperbolic_range_eV": 0.0, "absorption_of_a_small_sphere_in_water_um2_per_um3": {"400 to 700 nm": 26, "700 to 1350 nm": 4.2}, "mean_interband_ε2_from_800_to_2500_nm": 42}, "ground_state": {"method": "r²SCAN", "program": "dft", "energy_above_hull_meV_per_atom": 25, "magnetic_order": "none"}, "notes_on_the_results": {"notes": ["The free electrons' plasma energy is 4.93 eV (4.7 along a, 5.5 along b and 4.5 along c). The plasmon is given for light polarised along b, where the crystal conducts best. That polarisation's ε₁ first rises through zero at 4.19 eV, but with an ε₂ of 2.4 that is too damped to count as a plasmon. With such a loss a zero counts only if its width is under a fifth of its energy, and this one's width is 1.06 eV. The lowest zero that is sharp, or has little loss, is the plasmon at 8.18 eV. By axis, the lowest plasmons are: none under 8 eV (a zero at 4.24 eV is too damped) along a, none under 8 eV (a zero at 4.19 eV is too damped) along b and 3.82 eV along c.", "Up to 8 eV, the mean ε₂ of the transitions between bands has a local peak of 5.2 at 5.0 eV. For light polarised along b, the ε₂ of the transitions between bands is already over 1 at 0.3 eV, the lowest energy that is looked at, so no onset is given. A clear window, in which it stays under 1 just above the plasmon, is looked for only where the plasmon lies under 5 eV.", "At 633 nm, by axis, ε is −6.1 + 7.4i along a, −15 + 11i along b and −21 + 12i along c. Depending on the polarisation, it reflects 60% along a, 75% along b and 82% along c, a contrast of 22 points.", "Between 0.5 and 5 eV, a small sphere of it in water absorbs with its most prominent peak at 3.52 eV, where its cross-section for each volume is 117 μm² per μm³ and ε is −2.6 + 2.0i for the polarisation that absorbs most. The sphere's plasmon needs ε₁ near −3.5 and a small ε₂.", "From 4.27 eV to 6.07 eV, ε₁ is negative for one polarisation and positive for another, and that is the widest of several such stretches. But to count as hyperbolic it has to be larger in size than ε₂ in both, and no such range is 0.05 eV wide. Within that stretch it comes nearest at 4.99 eV, where ε is 0.20 + 4.5i along a, 0.90 + 5.6i along b and −0.87 + 5.6i along c.", "The remaining notes are on the crystal's structure and ground state.", "The crystal lies 25 meV per atom above another structure of this formula, one built by analogy with a form of Ca₃Au₄Cd₄, in space group Immm too but with its atoms arranged differently."]}, "run_times": {"this_property": ["r²SCAN single point with independent-particle optics (11 atoms, 288 k-points, 163 bands, k·p interpolation between the k-points): 3.4 min on 4 vCPUs (AMD EPYC)."]}}